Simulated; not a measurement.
{"series": "Crystals in F-43m with 1+1 Li, 1 Sn and 1 X in the primitive cell: Hall coefficients", "what_changes": "the element X, and at times its site or the structure's type", "about": "These values are gathered from the members' own records, and the series may have further members that aren't given here. A pair of members is compared in the methods that have both. The methods disagree on it if two put it in opposite orders, each by more than any stated margin, and it's otherwise too close to tell if one is within that margin. Signs are counted likewise. A percentage is null where the mean size is within the margin. Agreement between methods doesn't show that they're right.", "quantities": [{"quantity": "the mean weak-field Hall coefficient at 295 K, for equal mean free paths, in 1e-10 m³/C", "methods_and_checks": ["Plane-wave PAW DFT, on perfect crystals at zero pressure, some of which may really be disordered, or stable only at another pressure or temperature. The main method is r²SCAN. Every method takes the main one's 0 K lattice. The transport is semiclassical, and the scattering isn't calculated: all states are assumed to have equal paths. The mean is a third of the Hall tensor's trace, and is negative for electrons. Our Hall coefficients missed their lab check, which was fixed beforehand for equal paths. In 15 nonmagnetic compounds at room temperature, two of them silicides and none an aluminide, the main method's differed from the measured ones by a median 59%, with one sign wrong, and 5 of 14 elements' signs were wrong too. For equal times the compounds' differed by 57%, with no sign wrong. With the phonons' own scattering they differed by 39%, with no sign wrong, in the 14 that gave a value. Most of the measurements are of films or were read off figures, and three doubtful ones were left out. Other studies of three of our worst misses, which we looked for only afterwards, differ from those used by up to tenfold and lie nearer to ours, so these figures may overstate our errors up to twofold."], "members": [{"member": "Li2CuSn (F-43m)", "r²SCAN": 2.15, "PBEsol": 2.11, "LAK": 2.19, "HSE06": 2.16, "r²SCAN with spin–orbit coupling": 2.19}, {"member": "Li2AgSn (F-43m)", "r²SCAN": 2.41, "PBEsol": 2.36, "LAK": 2.44, "HSE06": 2.41, "r²SCAN with spin–orbit coupling": 2.49}, {"member": "Li2AuSn (F-43m)", "r²SCAN": 2.29, "PBEsol": 2.25, "LAK": 2.32, "HSE06": 2.31, "r²SCAN with spin–orbit coupling": 2.49}], "agreement": {"margin": 0.05, "all methods": {"on_each_member's_sign": {"agree": 3, "disagree": 0}, "on_each_pair's_order": {"agree": 2, "disagree": 0, "too_close_to_tell": 1}}, "PBEsol against r²SCAN": {"on_each_member's_sign": {"agree": 3, "disagree": 0}, "on_each_pair's_order": {"agree": 3, "disagree": 0}, "mean_difference": -0.0433, "mean_absolute_difference_as_percent_of_the_mean_size": 1.9, "mean_absolute_difference_in_changes_between_members_as_percent_of_their_mean_size": 3.8}, "LAK against r²SCAN": {"on_each_member's_sign": {"agree": 3, "disagree": 0}, "on_each_pair's_order": {"agree": 3, "disagree": 0}, "mean_difference": 0.0333, "mean_absolute_difference_as_percent_of_the_mean_size": 1.5, "mean_absolute_difference_in_changes_between_members_as_percent_of_their_mean_size": 3.8}, "HSE06 against r²SCAN": {"on_each_member's_sign": {"agree": 3, "disagree": 0}, "on_each_pair's_order": {"agree": 3, "disagree": 0}, "mean_difference": 0.01, "mean_absolute_difference_as_percent_of_the_mean_size": 0.4, "mean_absolute_difference_in_changes_between_members_as_percent_of_their_mean_size": 7.7}, "r²SCAN with spin–orbit coupling against r²SCAN": {"on_each_member's_sign": {"agree": 3, "disagree": 0}, "on_each_pair's_order": {"agree": 2, "disagree": 0, "too_close_to_tell": 1}, "mean_difference": 0.107, "mean_absolute_difference_as_percent_of_the_mean_size": 4.7, "mean_absolute_difference_in_changes_between_members_as_percent_of_their_mean_size": 61.5}}}, {"quantity": "the mean weak-field Hall coefficient at 295 K, for equal relaxation times, in 1e-10 m³/C", "methods_and_checks": ["Plane-wave PAW DFT, on perfect crystals at zero pressure, some of which may really be disordered, or stable only at another pressure or temperature. The main method is r²SCAN. Every method takes the main one's 0 K lattice. The transport is semiclassical, and the scattering isn't calculated: all states are assumed to have equal times. The mean is a third of the Hall tensor's trace, and is negative for electrons. Our Hall coefficients missed their lab check, which was fixed beforehand for equal paths. In 15 nonmagnetic compounds at room temperature, two of them silicides and none an aluminide, the main method's differed from the measured ones by a median 59%, with one sign wrong, and 5 of 14 elements' signs were wrong too. For equal times the compounds' differed by 57%, with no sign wrong. With the phonons' own scattering they differed by 39%, with no sign wrong, in the 14 that gave a value. Most of the measurements are of films or were read off figures, and three doubtful ones were left out. Other studies of three of our worst misses, which we looked for only afterwards, differ from those used by up to tenfold and lie nearer to ours, so these figures may overstate our errors up to twofold."], "members": [{"member": "Li2CuSn (F-43m)", "r²SCAN": 1.84, "PBEsol": 1.86, "LAK": 1.79, "HSE06": 1.8, "r²SCAN with spin–orbit coupling": 1.79}, {"member": "Li2AgSn (F-43m)", "r²SCAN": 2.14, "PBEsol": 2.16, "LAK": 2.11, "HSE06": 2.13, "r²SCAN with spin–orbit coupling": 2.12}, {"member": "Li2AuSn (F-43m)", "r²SCAN": 2.22, "PBEsol": 2.23, "LAK": 2.21, "HSE06": 2.18, "r²SCAN with spin–orbit coupling": 2.28}], "agreement": {"margin": 0.05, "all methods": {"on_each_member's_sign": {"agree": 3, "disagree": 0}, "on_each_pair's_order": {"agree": 2, "disagree": 0, "too_close_to_tell": 1}}, "PBEsol against r²SCAN": {"on_each_member's_sign": {"agree": 3, "disagree": 0}, "on_each_pair's_order": {"agree": 3, "disagree": 0}, "mean_difference": 0.0167, "mean_absolute_difference_as_percent_of_the_mean_size": 0.8, "mean_absolute_difference_in_changes_between_members_as_percent_of_their_mean_size": 2.6}, "LAK against r²SCAN": {"on_each_member's_sign": {"agree": 3, "disagree": 0}, "on_each_pair's_order": {"agree": 3, "disagree": 0}, "mean_difference": -0.03, "mean_absolute_difference_as_percent_of_the_mean_size": 1.5, "mean_absolute_difference_in_changes_between_members_as_percent_of_their_mean_size": 10.5}, "HSE06 against r²SCAN": {"on_each_member's_sign": {"agree": 3, "disagree": 0}, "on_each_pair's_order": {"agree": 2, "disagree": 0, "too_close_to_tell": 1}, "mean_difference": -0.03, "mean_absolute_difference_as_percent_of_the_mean_size": 1.5, "mean_absolute_difference_in_changes_between_members_as_percent_of_their_mean_size": 7.9}, "r²SCAN with spin–orbit coupling against r²SCAN": {"on_each_member's_sign": {"agree": 3, "disagree": 0}, "on_each_pair's_order": {"agree": 3, "disagree": 0}, "mean_difference": -0.00333, "mean_absolute_difference_as_percent_of_the_mean_size": 2.1, "mean_absolute_difference_in_changes_between_members_as_percent_of_their_mean_size": 28.9}}}, {"quantity": "the mean weak-field Hall coefficient at 295 K, for the phonons' own scattering, in 1e-10 m³/C", "methods_and_checks": ["Plane-wave PAW DFT, on perfect crystals at zero pressure, some of which may really be disordered, or stable only at another pressure or temperature. The main method is r²SCAN. The linearised Boltzmann equation was solved at 295 K, at each functional's own 0 K lattice and without spin–orbit coupling, with harmonic phonons and their couplings from density-functional perturbation theory. It leaves out thermal expansion, anharmonicity, defects and all other scattering. The mean is a third of the Hall tensor's trace, and is negative for electrons. Our Hall coefficients missed their lab check, which was fixed beforehand for equal paths. In 15 nonmagnetic compounds at room temperature, two of them silicides and none an aluminide, the main method's differed from the measured ones by a median 59%, with one sign wrong, and 5 of 14 elements' signs were wrong too. For equal times the compounds' differed by 57%, with no sign wrong. With the phonons' own scattering they differed by 39%, with no sign wrong, in the 14 that gave a value. Most of the measurements are of films or were read off figures, and three doubtful ones were left out. Other studies of three of our worst misses, which we looked for only afterwards, differ from those used by up to tenfold and lie nearer to ours, so these figures may overstate our errors up to twofold."], "members": [{"member": "Li2CuSn (F-43m)", "r²SCAN": 2.01, "PBEsol": 1.99, "RPBE": 2.24}, {"member": "Li2AgSn (F-43m)", "r²SCAN": 2.51, "PBEsol": 2.42, "RPBE": 2.63}, {"member": "Li2AuSn (F-43m)", "r²SCAN": 2.29, "PBEsol": 2.25, "RPBE": 2.38}], "agreement": {"margin": 0.05, "all methods": {"on_each_member's_sign": {"agree": 3, "disagree": 0}, "on_each_pair's_order": {"agree": 3, "disagree": 0}}, "PBEsol against r²SCAN": {"on_each_member's_sign": {"agree": 3, "disagree": 0}, "on_each_pair's_order": {"agree": 3, "disagree": 0}, "mean_difference": -0.05, "mean_absolute_difference_as_percent_of_the_mean_size": 2.2, "mean_absolute_difference_in_changes_between_members_as_percent_of_their_mean_size": 14.0}, "RPBE against r²SCAN": {"on_each_member's_sign": {"agree": 3, "disagree": 0}, "on_each_pair's_order": {"agree": 3, "disagree": 0}, "mean_difference": 0.147, "mean_absolute_difference_as_percent_of_the_mean_size": 6.5, "mean_absolute_difference_in_changes_between_members_as_percent_of_their_mean_size": 28.0}}}, {"quantity": "the transverse magnetoresistance at 295 K, in 10 T and for a path of 10 nm, in %", "methods_and_checks": ["Plane-wave PAW DFT, on perfect crystals at zero pressure, some of which may really be disordered, or stable only at another pressure or temperature. The main method is r²SCAN. Every method takes the main one's 0 K lattice. The transport is semiclassical, and the scattering isn't calculated: all states are assumed to have equal paths. It's a mean over three axes at right angles, and has no lab check."], "members": [{"member": "Li2CuSn (F-43m)", "r²SCAN": 0.58, "PBEsol": 0.58, "LAK": 0.55, "HSE06": 0.56, "r²SCAN with spin–orbit coupling": 0.48}, {"member": "Li2AgSn (F-43m)", "r²SCAN": 0.64, "PBEsol": 0.65, "LAK": 0.62, "HSE06": 0.63, "r²SCAN with spin–orbit coupling": 0.49}, {"member": "Li2AuSn (F-43m)", "r²SCAN": 0.67, "PBEsol": 0.7, "LAK": 0.65, "HSE06": 0.65, "r²SCAN with spin–orbit coupling": 0.51}], "agreement": {"margin": 0.01, "all methods": {"on_each_member's_sign": {"agree": 3, "disagree": 0}, "on_each_pair's_order": {"agree": 2, "disagree": 0, "too_close_to_tell": 1}}, "PBEsol against r²SCAN": {"on_each_member's_sign": {"agree": 3, "disagree": 0}, "on_each_pair's_order": {"agree": 3, "disagree": 0}, "mean_difference": 0.0133, "mean_absolute_difference_as_percent_of_the_mean_size": 2.1, "mean_absolute_difference_in_changes_between_members_as_percent_of_their_mean_size": 33.3}, "LAK against r²SCAN": {"on_each_member's_sign": {"agree": 3, "disagree": 0}, "on_each_pair's_order": {"agree": 3, "disagree": 0}, "mean_difference": -0.0233, "mean_absolute_difference_as_percent_of_the_mean_size": 3.7, "mean_absolute_difference_in_changes_between_members_as_percent_of_their_mean_size": 11.1}, "HSE06 against r²SCAN": {"on_each_member's_sign": {"agree": 3, "disagree": 0}, "on_each_pair's_order": {"agree": 3, "disagree": 0}, "mean_difference": -0.0167, "mean_absolute_difference_as_percent_of_the_mean_size": 2.6, "mean_absolute_difference_in_changes_between_members_as_percent_of_their_mean_size": 11.1}, "r²SCAN with spin–orbit coupling against r²SCAN": {"on_each_member's_sign": {"agree": 3, "disagree": 0}, "on_each_pair's_order": {"agree": 2, "disagree": 0, "too_close_to_tell": 1}, "mean_difference": -0.137, "mean_absolute_difference_as_percent_of_the_mean_size": 21.7, "mean_absolute_difference_in_changes_between_members_as_percent_of_their_mean_size": 66.7}}}]}